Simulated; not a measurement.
{"formula": "Ba2Mg16Ag", "space_group": "R3m", "property": "relaxed structure and formation energy", "method": {"name": "r²SCAN", "program": "dft", "known_error": "On alloys and other crystals with few anions or none in our tests, it missed measured formation enthalpies by 0.05 eV per atom and volumes by 1.5% on average. Its competing phases and elements may have used any of our builds. Put on one zero, their energies agreed within 0.13 meV per atom in nine of ten, but about one magnetic run in fifty ended in another state."}, "notes": ["A learned potential took the relaxation's first steps, and DFT finished it. No distortion of lower symmetry was looked for, except any that an order of spins or orbitals brings, so the crystal may be unstable against one.", "The hull is built from a list of measured and predicted phases of these elements, in the same method. Most of those were relaxed by a learned potential and then loosely by DFT, which in a few left the potential's cell as it was.", "In our tests the cohesive energies of 22 transition metals missed by 0.4 eV per atom on average, and a compound carries its elements' errors in proportion.", "The states at the Fermi level are averaged over about 0.1 eV.", "A label such as Ba1 counts that element's sites, in the structure's order.", "The formation energy is relative to bcc Ba, hcp Mg and fcc Ag.", "Our list of phases has no other structure of this formula, so none was compared."], "structure": {"cell": {"a": 10.557, "c": 15.419}, "sites": [["Ba", "3a", 0, 0, 0], ["Ba", "3a", 0, 0, 0.3252], ["Mg", "3a", 0, 0, 0.5766], ["Mg", "9b", 0.1639, 0.8361, 0.8415], ["Mg", "9b", 0.168, 0.832, 0.15], ["Mg", "9b", 0.1702, 0.8298, 0.496], ["Mg", "18c", 0.0002, 0.2909, 0.6631], ["Ag", "3a", 0, 0, 0.7635]], "relaxed_in": "r²SCAN", "before_relaxation": {"source": "a calculated one from the Alexandria database", "space_group": "R3m", "cell": {"a": 10.567, "c": 15.489}, "sites": [["Ba", "3a", 0, 0, 0], ["Ba", "3a", 0, 0, 0.3255], ["Mg", "3a", 0, 0, 0.5751], ["Mg", "9b", 0.1639, 0.8361, 0.8422], ["Mg", "9b", 0.1682, 0.8318, 0.1493], ["Mg", "9b", 0.1696, 0.8304, 0.4961], ["Mg", "18c", 0.0001, 0.2904, 0.6632], ["Ag", "3a", 0, 0, 0.7636]]}}, "values": {"formation_energy_eV_per_atom": -0.064, "energy_above_hull_meV_per_atom": 28, "cohesive_energy_eV_per_atom": 1.87, "band_gap_eV": 0.0, "states_at_fermi_level_per_eV_per_atom": 0.52, "unenhanced_sommerfeld_coefficient_mJ_per_K2_per_mol_of_atoms": 1.23, "density_g_per_cm3": 2.58, "volume_Å3_per_atom": 26.11, "magnetic_order": "none", "dimensions_of_bonding": 3, "is_polar": true, "nearest_neighbours_Å": {"Mg–Ag": 2.88, "Mg–Mg": 3.0, "Ba–Ag": 3.65, "Ba–Mg": 3.76}, "neighbours": {"Ba1": "1 Ag at 3.65 Å and 18 Mg at 3.76 to 4.11 Å", "Ba2": "19 Mg at 3.77 to 4.09 Å", "Mg1": "1 Ag at 2.88 Å, 12 Mg at 3.35 Å and 1 Ba at 3.88 Å", "Mg2": "8 Mg at 3.00 to 3.25 Å, 1 Ag at 3.23 Å and 3 Ba (2 at 3.87 and 1 at 4.11 Å) [distorted icosahedron]", "Mg3": "9 Mg at 3.08 to 3.35 Å and 3 Ba (1 at 3.84, 1 at 3.88 and 1 at 4.09 Å) [distorted icosahedron]", "Mg4": "9 Mg at 3.00 to 3.35 Å, 1 Ag at 3.15 Å and 2 Ba at 3.98 and 4.08 Å [icosahedron]", "Mg5": "9 Mg at 3.00 to 3.35 Å, 1 Ag at 3.44 Å and 2 Ba at 3.76 and 3.77 Å [distorted icosahedron]", "Ag": "13 Mg at 2.88 to 3.44 Å and 1 Ba at 3.65 Å"}, "lowest_mixture_of_other_formulas": [{"formula": "Ba2Mg17", "space_group": "R-3m", "share_of_atoms": 0.616, "formation_energy_eV_per_atom": -0.068, "structure_is_from": "the Materials Project"}, {"formula": "BaMg9Ag2", "space_group": "I4_1/amd", "share_of_atoms": 0.316, "formation_energy_eV_per_atom": -0.14, "structure_is_from": "Alexandria"}, {"formula": "Ba6Mg23", "space_group": "Fm-3m", "share_of_atoms": 0.068, "formation_energy_eV_per_atom": -0.084, "structure_is_from": "the Materials Project"}], "energy_above_that_mixture_meV_per_atom": 28}, "notes_on_the_results": {"notes": ["The relaxed crystal is itself among the listed phases, one from Alexandria.", "No moments survive from a start with parallel spins."]}, "run_times": {"relaxation_and_ground_state": ["The learned potential PET-MAD, first guess at the structure, which DFT may not use (19 atoms): 13 s on 4 vCPUs (AMD EPYC).", "r²SCAN single point, 2 runs (19 atoms): 20 s (80 k-points, light settings) and 52 s (3×3×3 k-mesh, spin-polarised) on 4 vCPUs (AMD EPYC).", "r²SCAN single point, 2 runs (19 atoms): 13 s (200 k-points) and 17 s (80 k-points, spin-polarised, light settings) on 16 vCPUs (AMD EPYC).", "r²SCAN relaxation (19 atoms, 108 k-points, 4 steps): 21 s on 16 vCPUs (AMD EPYC).", "r²SCAN single point with band energies (19 atoms, 108 k-points, bands at 69 k-points): 22 s on 16 vCPUs (AMD EPYC).", "Together these used 25 vCPU-minutes."]}}